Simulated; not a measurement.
{"formula": "Zr3CBi", "space_group": "Cmmm", "property": "electric field gradients and quadrupole couplings", "method": {"name": "r²SCAN", "program": "dft", "known_error": "In our tests on 74 crystals, 83 quadrupole couplings of various elements lay typically 10% from the measured ones, and within 25% four times in five, though small ones can be far off."}, "notes": ["The gradients are for atoms at rest. Vzz is the tensor's principal value of largest size. A coupling is the size of eQVzz/h, for the isotope's tabulated quadrupole moment Q (Stone, IAEA, INDC(NDS)-0833, 2021, and for Bi arXiv:2503.19488). A site's number counts its element's sites in the structure's order. The gradients are calculated with harder PAW data than usual, which can change the gradients at elements other than Bi by about a tenth.", "Spin–orbit coupling is left out, which can move the gradients at and beside Bi. In our tests it moved some heavy elements' by next to nothing, and Bi's in Bi₂Se₃ by over half."], "caution": "Some of these results are doubtful; see the notes after them.", "structure": {"cell": {"a": 9.018, "b": 12.372, "c": 3.601}, "sites": [["Zr", "4i", 0, 0.2919, 0], ["Zr", "8q", 0.204, 0.1371, 0.5], ["C", "4e", 0.25, 0.25, 0], ["Bi", "2a", 0, 0, 0], ["Bi", "2c", 0.5, 0, 0.5]], "relaxed_in": "r²SCAN", "starting_structure": "a calculated one from the Alexandria database"}, "values": {"sites": {"Zr1": {"Vzz_1e21_V_per_m2": -17.3, "asymmetry": 0.86, "isotope": "91Zr", "quadrupole_coupling_size_MHz": 73.4, "highest_NQR_line_MHz": 19.9}, "Zr2": {"Vzz_1e21_V_per_m2": 4.93, "asymmetry": 0.31, "isotope": "91Zr", "quadrupole_coupling_size_MHz": 21.0, "highest_NQR_line_MHz": 6.17}, "C": {"Vzz_1e21_V_per_m2": 0.23, "asymmetry": 0.08}, "Bi1": {"Vzz_1e21_V_per_m2": 31.9, "asymmetry": 0.55, "Vzz_axis": "along b", "isotope": "209Bi", "quadrupole_coupling_size_MHz": 326, "highest_NQR_line_MHz": 53.0}, "Bi2": {"Vzz_1e21_V_per_m2": 26.0, "asymmetry": 0.09, "Vzz_axis": "along c", "isotope": "209Bi", "quadrupole_coupling_size_MHz": 266, "highest_NQR_line_MHz": 44.3}}}, "ground_state": {"method": "r²SCAN", "program": "dft", "energy_above_hull_meV_per_atom": 85, "magnetic_order": "none"}, "notes_on_the_results": {"notes": ["By Löwdin's projections, Bi1's p orbital along the axis of Vzz holds 1.18 electrons, and the two across it 1.28 each on average; Bi2's p orbital along the axis of Vzz holds 1.18 electrons, and the two across it 1.31 each on average. These counts move charge from anions to cations, so they compare only between sites with like neighbours, and to about 0.03 electron. In our tests an imbalance of under 0.2 electron followed the gradient poorly.", "At Zr1, Zr2 and C, a coarser mesh of k-points may change the gradient by up to a quarter, or by 0.04 × 10²¹ V/m² where it is small.", "Where the asymmetry is near 1, Vzz's sign and axis say little.", "The remaining notes are on the crystal's structure and ground state.", "The crystal lies 85 meV per atom above another structure of this formula, one from OQMD in space group Cmcm."]}, "run_times": {"this_property": ["r²SCAN single point with electric field gradients, 2 runs (10 atoms, 800 eV cutoff): 28 s (1,944 k-points) and 29 s (882 k-points) on 16 vCPUs.", "r²SCAN single point (10 atoms, 432 k-points): 37 s on 4 vCPUs (Intel Xeon).", "Together these used 18 vCPU-minutes."]}}